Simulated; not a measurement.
{"formula": "Sr2InTaO6", "space_group": "P2_1/c", "property": "point defect", "of": {"defect": "Sr on In's site"}, "method": {"name": "r²SCAN supercell at one k-point, searched from several starting structures in PBEsol, corrected for its size, and set against HSE06's band edges", "program": "VASP 6.6.1, with our DFT code for the band edges and the permittivity, and pydefect 0.10.1 for the correction", "known_error": "This sort of defect wasn't checked systematically, but donors' levels deeper than 0.1 eV were 0.4 eV from measured ones on average, and anion vacancies' 0.6 eV, and localised holes were up to 0.8 eV too deep; formation energies were 0.5 eV off for Schottky and Frenkel pairs, nearly all in halides, and a like calculation of neutral oxygen vacancies was 0.8 eV off."}, "notes": ["Charges from +3 to −1 were calculated, in a supercell of 80 atoms whose images lie 11.5 Å apart. There, at one mean-value k-point, away from Γ, VASP relaxed 17 defect structures with PBEsol, and then, with r²SCAN, the best at each charge that the defect held. A relaxation stops, often at its first step in the second functional, once it is predicted to gain under 4 meV more in the first or 8 meV in the second, and that gain is counted. One that runs out of steps may have up to 50 meV left. The size correction (after Kumagai and Oba) uses a static permittivity of 20 to 23 by axis.", "This Sr has no valence electron left to give once the defect's charge is −1, so at +1 the further holes are on the host's atoms. Only the nearest neighbours are listed, so longer bonds may be left out. In such a compound of Ta, HSE06's gap may be too wide as well as too narrow, and the levels' depths err with it. The edges' error also passes into the formation energies of charged states, and of those with a shallow or localised carrier.", "The remaining notes are on the crystal's structure and ground state.", "In a wide-gap oxide of Ti, V, Nb, Ta, Mo or W, the gap in r²SCAN is typically 0 to 15% below the measured edge of absorption, by our tests."], "caution": "Some of these results are doubtful; see the notes after them.", "structure": {"cell": {"a": 5.735, "b": 5.766, "c": 9.933, "beta": 125.19}, "sites": [["Sr", "4e", 0.2555, 0.0292, 0.7496], ["In", "2a", 0, 0, 0], ["Ta", "2d", 0.5, 0, 0.5], ["O", "4e", 0.1913, 0.0158, 0.2606], ["O", "4e", 0.2623, 0.7064, 0.0352], ["O", "4e", 0.3327, 0.2264, 0.0375]], "relaxed_in": "r²SCAN", "starting_structure": "a measured one from the Crystallography Open Database"}, "values": {"host_band_gap_eV": 5.84, "stable_charges": [1, 0, -1], "further_charges_may_be_stable": true, "transition_levels": [{"charges": "+1/0", "above_valence_band_eV": null, "below_conduction_band_eV": null}, {"charges": "0/-1", "above_valence_band_eV": 1.13, "below_conduction_band_eV": 4.72, "kind": "hole localised at the defect"}], "formation_energy_with_fermi_level_at_valence_band_top_eV": {"+1": 1.84, "0": 1.92, "-1": 3.05}, "formation_energy_with_fermi_level_in_mid_gap_eV": 0.13, "growth_for_these_energies": {"favours_the_defect": "most", "chemical_potentials_from_elements_at_0_K_eV": {"Sr": -4.85, "In": -3.49}, "in_equilibrium_with": ["O₂ gas at 1000 K and 1 bar", "solid Sr₆Ta₂O₁₁ (structure by analogy)"]}, "opposite_growth": {"chemical_potentials_from_elements_at_0_K_eV": {"Sr": -3.76, "In": -0.03}, "in_equilibrium_with": ["solid InO from Alexandria", "solid In₂O₃ from the Materials Project", "solid Sr₂Ta₂O₇ from the Materials Project"], "adds_to_formation_energy_eV": 2.37}, "unpaired_electrons": {"+1": 0, "0": 1, "-1": 0}, "capture_of_a_carrier": {"charge_before": 0, "captures": "electron", "zero_phonon_line_eV": 4.72, "relaxation_energy_eV": 1.5, "mean_phonon_energy_meV": 53, "huang_rhys_factor": 28.2, "classical_barrier_to_nonradiative_capture_eV": 1.72, "emission_peak_if_radiative_eV": 3.21, "emission_width_at_300_K_eV": 0.76}}, "ground_state": {"method": "r²SCAN", "program": "our DFT code", "energy_above_hull_meV_per_atom": 0, "magnetic_order": "none"}, "notes_on_the_results": {"notes": ["Aligned by the mean electrostatic potential, HSE06's valence-band top lies 0.76 eV below r²SCAN's, and its conduction-band bottom 0.31 eV above r²SCAN's, whose gap is 4.78 eV with the supercell's settings. These values leave out spin–orbit coupling, which narrows the ground state's gap by 0.03 eV. Unless it is said below, a deep level stays put while those edges move, so its depth changes by that edge's shift.", "The level (+1/0) isn't settled, since if the localised hole comes out too deep, it comes out too near the valence band. The crossing (+1/−1) doesn't depend on that, and lies 0.61 eV above the valence-band top. At the level (0/−1) the hole is localised on a pair of O that were 2.71 Å apart. Its energy is taken from the orbital that it empties, in the distorted cell with that orbital filled, since r²SCAN would spread it out, and moves with the valence-band top from r²SCAN to HSE06.", "At a charge of −1, it has 6 O at 2.34 Å, where In had 6 O at 2.16 Å. At a charge of +1, it has 6 O at 2.25 to 2.37 Å, where In had 6 O at 2.16 Å, and one O atom has moved 1.4 Å off its site, and two O have formed a bond of 1.49 Å. At a charge of 0 the defect has the localised hole. It is shared by two O, which close from 2.71 to 2.28 Å and hold 48% and 40% of its orbital.", "At a charge of 0 the defect can capture an electron from the conduction-band bottom, which frees 4.72 eV. The atoms then move, by 4.3 amu^½ Å in mass-weighted distance, and give 1.50 eV to phonons, so the emission peaks at 3.21 eV. Of that relaxation, 0.34 eV is the correction for the cell's size, mostly for the ions' polarisation beyond it. The motion and its forces are only those within the cell. By the forces that set off that motion, the phonons' mean energy is 53 meV, and so the Huang–Rhys factor is 28. That makes the band 0.67 eV wide at half its height in the cold, and 0.76 eV at 300 K. The two states' parabolas cross 1.7 eV up, which is the classical barrier to capture without light. Any error in HSE06's gap passes into these energies. Stiff modes rule the phonons' mean energy, so the Huang–Rhys factor is a lower bound. The electron is taken from its band's edge, though by this method it first traps itself in this crystal, by 0.45 eV, which would lower the zero-phonon line by as much. In our tests in GaN, this method's emission peaks were 0.15 to 0.9 eV too low.", "These further numbers aren't settled. States at a charge of +3 and +2 aren't counted, since this method can't put a further, loosely held hole on the same footing as the trapped first one. If they are counted, then by r²SCAN's own states, at +3, +2, +1, 0 and −1, without the trapped one, (+3/+2) lies 0.67 eV above the valence-band top, and (+2/−1) lies 0.75 eV above the valence-band top.", "By this method a hole also traps itself in the perfect crystal, by 0.59 eV, so no more than the rest of its depth binds it to the defect.", "These numbers aren't settled, and are only for information. Counted from the valence-band top, the runs put the level (+1/0) at 0.08 eV.", "O₂ is taken as no richer than at 1000 K and 1 bar, and all else is at 0 K. With the Fermi level less than 2.79 eV below the conduction-band bottom its energy is below zero, so it would form until it had pushed the Fermi level back."]}, "run_times": {"this_property": ["Our DFT code, r²SCAN single point (20 atoms, 36 k-points): 16 s on 4 vCPUs (Intel Xeon).", "Our DFT code, HSE06 single point with band energies (20 atoms, 24 k-points, bands at 6 k-points): 62 s on 16 vCPUs (AMD EPYC).", "Our DFT code, r²SCAN single point with band energies (20 atoms, 64 k-points, bands at 4 k-points): 21 s on 4 vCPUs (Intel Xeon).", "Our DFT code, r²SCAN DFPT Γ-point phonons, permittivity and Born charges with their ground state (20 atoms, 36 k-points, further k-points of its own for the field's response): 56 s on 16 vCPUs (AMD EPYC).", "pydefect, finite-size charge corrections, 21 runs: 2 to 3 s each on 4 vCPUs, summing to 46 s.", "Its runs, timed or not, include those on the perfect crystal, and any on an element, but not those behind its hull of competing phases."]}}